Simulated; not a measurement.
{"material": "amorphous B₀.₆Al₀.₄O₁.₅ on InP", "family": "amorphous insulators on silicon, germanium and other cubic channels", "design": {"channel": "InP", "host": "B", "guest": "Al", "share": 0.4, "nitrogen": 0}, "what": "one periodic stack of amorphous B₀.₆Al₀.₄O₁.₅ and InP(001), with two interfaces", "formula": "Al28In48B42O117P40", "method": "A stack is periodic, with two abrupt interfaces on InP(001), and has no native oxide, interlayer, hydrogen or fixed charge. Both of the channel's faces end in In. The insulator has just enough extra anions to take the electrons of the faces' cut bonds. The insulator was melted and quenched between the faces by the learned potential PET-MAD, with every mass set to 25 u, under restraints that keep the channel whole, its back bonds free of anions, the anions apart and the film unpolarised. Then r²SCAN relaxed it for up to about eight steps at one k-point, with the channel's inner planes held, and lined up the two sides by the potentials at their atoms. The insulator's edges are medians over 6 cells of the glass alone, which PET-MAD quenched and r²SCAN relaxed. They are from PBE0 with 1/ε∞ of exact exchange, in one snapshot of PET-MAD's zero-point and 300 K vibrations. The channel's edges are HSE06's at r²SCAN's lattice, with the valence edge raised as spin–orbit coupling raises r²SCAN's. The code is our DFT code, but for the channel's lattice and spin–orbit shift and the glass's ε∞, which are VASP's.", "check_against_measurements": {"summary": "This method failed its check, against internal photoemission from one group on 12 channels and photoemission from seven groups on silicon. Between channels, a change in the insulator's conduction edge over the channel's valence edge was 0.68 eV off (root mean square), where 0.5 was allowed and predicting no change gives 0.70. A change of insulator was 0.69 eV off for electrons, against 0.64, and 0.87 for holes, against 0.92. Without silica, both were about twice as far off as predicting no change. Against internal photoemission, the conduction edges of insulators other than silica lay 0.5 eV too low on silicon, on average, and 0.5 eV too high on germanium. Barriers for holes were 0.7 eV too high on average, and Al₂O₃'s and HfO₂'s on silicon 0.9 to 2.3 eV too high. Nine of the alloy channels weren't compared, SiGe among them. The channel's gap, which the barrier for electrons subtracts, is unchecked, as are the density, the permittivity and the bonds.", "properties": {}}, "caveats": ["The potential feels no long-range field, and it sets where the ions near the interface end up, and so the interface's dipole. Melting eight pairs again in r²SCAN moved their mean barriers by up to 0.7 eV, and the standard errors leave that out.", "A stack has a gap if r²SCAN gives it over 0.3 eV at its one k-point. The others are averaged in, and the mean is unsound if they are the majority.", "By our own rule, a cell is partly crystallised if its cations' strongest Bragg peak is over half a perfect crystal's. Glassy ones have 0.15 to 0.4 of it, and some lie between.", "The hybrid's gaps of these glasses can miss those of real films by about 2 eV either way. Silica's is 9.9 eV against a measured 8.9 (Afanas'ev and Stesmans, 2000)."], "this_stack": {"electron_barrier_ev": 5.118, "hole_barrier_ev": 2.373, "r2scan_gap_at_one_k_point_ev": 1.208}, "mean_of_all_stacks": {"electron_barrier_ev": 4.409, "hole_barrier_ev": 3.082, "percent_with_a_gap": 100.0}, "partly_crystallised": false, "strongest_bragg_peak_of_the_cations": 0.129, "mean_atom_of_the_channel_faces": {"bonds_to_insulator_anions": 2.562, "bonds_to_insulator_cations": 0.25, "bonds_along_the_face": 0.0, "share_with_under_four_bonds": 0.062}, "largest_force_left_ev_angstrom": 0.526, "quench_ps": 13.8, "structure_from_learned_potential": {"lattice_angstrom": [[11.81, 0.0, 0.0], [0.0, 11.81, 0.0], [0.0, 0.0, 36.0]], "sites_fractional": [["In", 0.0027, 0.9957, 0.4117], ["In", 0.233, 0.2268, 0.4117], ["In", 0.0228, 0.4905, 0.4076], ["In", 0.2501, 0.7526, 0.4027], ["In", 0.4937, 0.013, 0.4153], ["In", 0.7635, 0.252, 0.4113], ["In", 0.5026, 0.5102, 0.4075], ["In", 0.78, 0.7812, 0.4041], ["P", 0.1377, 0.3691, 0.3663], ["P", 0.3763, 0.1294, 0.3694], ["P", 0.1235, 0.882, 0.3664], ["P", 0.3796, 0.627, 0.3651], ["P", 0.6353, 0.3813, 0.3714], ["P", 0.874, 0.1195, 0.3672], ["P", 0.6195, 0.8821, 0.3717], ["P", 0.8847, 0.6241, 0.3708], ["In", 0.998, 0.2485, 0.3284], ["In", 0.2544, 0.0057, 0.327], ["In", 0.0012, 0.7515, 0.3268], ["In", 0.2537, 0.5009, 0.3266], ["In", 0.5039, 0.2563, 0.3293], ["In", 0.7471, 0.9995, 0.3279], ["In", 0.5057, 0.7554, 0.3277], ["In", 0.7541, 0.5041, 0.3281], ["P", 0.125, 0.125, 0.287], ["P", 0.375, 0.375, 0.287], ["P", 0.125, 0.625, 0.287], ["P", 0.375, 0.875, 0.287], ["P", 0.625, 0.125, 0.287], ["P", 0.875, 0.375, 0.287], ["P", 0.625, 0.625, 0.287], ["P", 0.875, 0.875, 0.287], ["In", 0.0, 0.0, 0.246], ["In", 0.25, 0.25, 0.246], ["In", 0.0, 0.5, 0.246], ["In", 0.25, 0.75, 0.246], ["In", 0.5, 0.0, 0.246], ["In", 0.75, 0.25, 0.246], ["In", 0.5, 0.5, 0.246], ["In", 0.75, 0.75, 0.246], ["P", 0.125, 0.375, 0.205], ["P", 0.375, 0.125, 0.205], ["P", 0.125, 0.875, 0.205], ["P", 0.375, 0.625, 0.205], ["P", 0.625, 0.375, 0.205], ["P", 0.875, 0.125, 0.205], ["P", 0.625, 0.875, 0.205], ["P", 0.875, 0.625, 0.205], ["In", 0.0, 0.25, 0.164], ["In", 0.25, 0.0, 0.164], ["In", 0.0, 0.75, 0.164], ["In", 0.25, 0.5, 0.164], ["In", 0.5, 0.25, 0.164], ["In", 0.75, 0.0, 0.164], ["In", 0.5, 0.75, 0.164], ["In", 0.75, 0.5, 0.164], ["P", 0.125, 0.125, 0.123], ["P", 0.375, 0.375, 0.123], ["P", 0.125, 0.625, 0.123], ["P", 0.375, 0.875, 0.123], ["P", 0.625, 0.125, 0.123], ["P", 0.875, 0.375, 0.123], ["P", 0.625, 0.625, 0.123], ["P", 0.875, 0.875, 0.123], ["In", 0.9973, 0.0007, 0.0831], ["In", 0.2568, 0.2486, 0.0806], ["In", 0.0105, 0.4929, 0.0836], ["In", 0.2547, 0.7479, 0.0806], ["In", 0.4955, 0.0045, 0.0803], ["In", 0.7521, 0.2467, 0.0834], ["In", 0.4959, 0.5032, 0.0826], ["In", 0.7481, 0.7548, 0.0827], ["P", 0.1493, 0.3954, 0.0397], ["P", 0.3787, 0.1305, 0.0355], ["P", 0.1189, 0.8757, 0.0426], ["P", 0.3956, 0.6376, 0.0395], ["P", 0.6178, 0.365, 0.0436], ["P", 0.8806, 0.1327, 0.0409], ["P", 0.6297, 0.8836, 0.041], ["P", 0.883, 0.6227, 0.0474], ["In", 0.0424, 0.2417, 0.0098], ["In", 0.2352, 0.0006, 0.0006], ["In", 0.0065, 0.7323, 0.0042], ["In", 0.2771, 0.5265, 0.9931], ["In", 0.4906, 0.2884, 0.9921], ["In", 0.7453, 0.02, 0.0008], ["In", 0.5554, 0.7359, 0.9961], ["In", 0.742, 0.5053, 0.0137], ["O", 0.3256, 0.6441, 0.6094], ["B", 0.649, 0.5673, 0.5956], ["B", 0.8407, 0.4914, 0.9395], ["B", 0.757, 0.7261, 0.4889], ["Al", 0.2218, 0.2121, 0.5852], ["O", 0.5615, 0.8496, 0.555], ["O", 0.9247, 0.2911, 0.8312], ["B", 0.3069, 0.8937, 0.5256], ["B", 0.0171, 0.9353, 0.684], ["B", 0.7245, 0.3562, 0.4898], ["O", 0.2187, 0.8578, 0.4519], ["B", 0.4228, 0.8009, 0.8573], ["Al", 0.007, 0.0684, 0.5729], ["B", 0.0936, 0.3245, 0.6426], ["O", 0.3246, 0.6322, 0.9453], ["B", 0.2242, 0.5824, 0.4572], ["Al", 0.429, 0.5454, 0.5948], ["O", 0.2643, 0.4433, 0.7605], ["B", 0.2141, 0.5111, 0.7864], ["O", 0.672, 0.572, 0.8598], ["O", 0.777, 0.0181, 0.5695], ["B", 0.0202, 0.4998, 0.7623], ["Al", 0.43, 0.7351, 0.4683], ["O", 0.866, 0.7983, 0.5674], ["O", 0.0392, 0.0227, 0.6613], ["Al", 0.2152, 0.5277, 0.6238], ["Al", 0.1841, 0.9256, 0.5777], ["B", 0.3953, 0.3223, 0.6158], ["Al", 0.2222, 0.7404, 0.9483], ["O", 0.4561, 0.4985, 0.7439], ["O", 0.4124, 0.3793, 0.4311], ["O", 0.1583, 0.625, 0.6583], ["O", 0.2711, 0.8821, 0.9571], ["B", 0.5214, 0.0688, 0.9557], ["B", 0.8765, 0.6956, 0.9344], ["O", 0.4393, 0.0359, 0.937], ["O", 0.9927, 0.7545, 0.6158], ["B", 0.2566, 0.2434, 0.8342], ["B", 0.6374, 0.3593, 0.8315], ["O", 0.0758, 0.8384, 0.6843], ["O", 0.6727, 0.3127, 0.8646], ["B", 0.9599, 0.818, 0.5876], ["O", 0.7679, 0.4731, 0.91], ["B", 0.7906, 0.7865, 0.8066], ["O", 0.7902, 0.4252, 0.4671], ["O", 0.7562, 0.7495, 0.7276], ["Al", 0.5734, 0.1775, 0.6049], ["O", 0.3266, 0.2323, 0.6181], ["O", 0.3701, 0.3954, 0.9655], ["B", 0.5893, 0.6103, 0.4808], ["Al", 0.8166, 0.4481, 0.5527], ["Al", 0.0731, 0.1236, 0.9374], ["O", 0.4084, 0.8378, 0.4323], ["B", 0.8885, 0.884, 0.4672], ["O", 0.7488, 0.0013, 0.7305], ["O", 0.249, 0.2707, 0.5434], ["O", 0.7311, 0.5541, 0.5742], ["O", 0.7074, 0.1159, 0.5016], ["O", 0.0249, 0.2641, 0.6634], ["O", 0.3206, 0.6389, 0.4653], ["O", 0.9235, 0.7821, 0.9545], ["B", 0.3286, 0.9097, 0.4551], ["Al", 0.1178, 0.8187, 0.487], ["O", 0.0763, 0.408, 0.5247], ["B", 0.1285, 0.6654, 0.8831], ["O", 0.5332, 0.7751, 0.8526], ["B", 0.6582, 0.1606, 0.4717], ["B", 0.3452, 0.4867, 0.736], ["Al", 0.9524, 0.1408, 0.6557], ["O", 0.2826, 0.5871, 0.8039], ["O", 0.5391, 0.6437, 0.4455], ["B", 0.3617, 0.3593, 0.4631], ["O", 0.0851, 0.6878, 0.5031], ["B", 0.767, 0.5343, 0.8727], ["B", 0.53, 0.5654, 0.763], ["O", 0.2655, 0.292, 0.465], ["O", 0.4862, 0.7488, 0.9452], ["O", 0.2146, 0.6149, 0.8644], ["O", 0.1898, 0.8865, 0.5259], ["O", 0.7078, 0.628, 0.4806], ["O", 0.3426, 0.7456, 0.836], ["B", 0.2803, 0.6506, 0.8349], ["B", 0.4321, 0.3366, 0.8441], ["Al", 0.2146, 0.3635, 0.5091], ["B", 0.5914, 0.7836, 0.5277], ["O", 0.531, 0.7076, 0.5062], ["B", 0.6942, 0.6882, 0.7511], ["O", 0.186, 0.4956, 0.4788], ["B", 0.8735, 0.4931, 0.4806], ["O", 0.1375, 0.5228, 0.5841], ["B", 0.8754, 0.2913, 0.9489], ["O", 0.3022, 0.5162, 0.7023], ["Al", 0.0428, 0.3028, 0.8573], ["O", 0.9212, 0.9457, 0.7085], ["Al", 0.4495, 0.4186, 0.9218], ["O", 0.4081, 0.3579, 0.8807], ["B", 0.4401, 0.6475, 0.9351], ["O", 0.3845, 0.8809, 0.8816], ["O", 0.1657, 0.3081, 0.8315], ["O", 0.0187, 0.6297, 0.8754], ["B", 0.9796, 0.5226, 0.8708], ["O", 0.2185, 0.8171, 0.6132], ["O", 0.1566, 0.1436, 0.9789], ["O", 0.51, 0.3082, 0.6107], ["O", 0.8887, 0.5261, 0.5169], ["O", 0.8579, 0.8519, 0.7868], ["O", 0.3799, 0.405, 0.4988], ["B", 0.1861, 0.124, 0.8818], ["O", 0.0754, 0.1571, 0.4318], ["O", 0.525, 0.3727, 0.8255], ["Al", 0.7949, 0.8988, 0.543], ["O", 0.7575, 0.9491, 0.9523], ["O", 0.7178, 0.1783, 0.6056], ["Al", 0.1055, 0.7568, 0.6461], ["O", 0.9953, 0.0085, 0.9485], ["O", 0.9085, 0.115, 0.6076], ["O", 0.8902, 0.1615, 0.4574], ["O", 0.2105, 0.0508, 0.9105], ["O", 0.0881, 0.1869, 0.8906], ["O", 0.6652, 0.2806, 0.4669], ["O", 0.7842, 0.7721, 0.8439], ["O", 0.2517, 0.1366, 0.8522], ["Al", 0.8572, 0.1001, 0.5015], ["O", 0.1511, 0.418, 0.6552], ["O", 0.1511, 0.6615, 0.9836], ["O", 0.028, 0.9151, 0.5772], ["O", 0.9646, 0.5257, 0.4601], ["O", 0.1574, 0.0754, 0.5826], ["O", 0.561, 0.5829, 0.6144], ["O", 0.8154, 0.7093, 0.9032], ["Al", 0.0531, 0.4085, 0.5739], ["O", 0.1077, 0.2964, 0.6041], ["O", 0.5918, 0.1159, 0.9777], ["O", 0.0272, 0.4285, 0.8838], ["O", 0.1422, 0.7477, 0.9087], ["O", 0.4911, 0.5588, 0.9193], ["B", 0.4605, 0.4789, 0.5143], ["O", 0.0502, 0.5203, 0.7264], ["O", 0.3739, 0.8623, 0.4966], ["O", 0.7064, 0.795, 0.5167], ["O", 0.9115, 0.3991, 0.583], ["O", 0.7115, 0.3923, 0.8053], ["Al", 0.6872, 0.328, 0.9104], ["O", 0.9799, 0.2472, 0.9548], ["O", 0.444, 0.5205, 0.5482], ["O", 0.8358, 0.1226, 0.6838], ["O", 0.1621, 0.6103, 0.4257], ["O", 0.3393, 0.9338, 0.5597], ["O", 0.6218, 0.1109, 0.4396], ["B", 0.9755, 0.2176, 0.4382], ["O", 0.553, 0.503, 0.4928], ["O", 0.4225, 0.8183, 0.6163], ["B", 0.8274, 0.0361, 0.7069], ["Al", 0.8209, 0.8737, 0.7405], ["O", 0.8444, 0.9243, 0.4312], ["O", 0.8826, 0.8934, 0.8865], ["O", 0.0994, 0.5151, 0.7909], ["O", 0.0092, 0.8919, 0.464], ["O", 0.7922, 0.2435, 0.9303], ["O", 0.3539, 0.4356, 0.6165], ["Al", 0.8895, 0.9239, 0.9336], ["O", 0.3601, 0.2749, 0.8224], ["O", 0.3499, 0.0226, 0.4504], ["O", 0.728, 0.3573, 0.5267], ["Al", 0.6026, 0.6665, 0.8294], ["O", 0.62, 0.6077, 0.7416], ["Al", 0.1565, 0.5184, 0.6949], ["O", 0.7041, 0.7162, 0.791], ["Al", 0.8558, 0.398, 0.809], ["B", 0.8314, 0.7982, 0.8772], ["B", 0.3261, 0.7611, 0.6139], ["O", 0.856, 0.4037, 0.965], ["Al", 0.3254, 0.953, 0.9165], ["O", 0.5677, 0.3359, 0.9393], ["Al", 0.4698, 0.9216, 0.5857], ["O", 0.8683, 0.5179, 0.8533], ["O", 0.6717, 0.6195, 0.9817], ["B", 0.7954, 0.1039, 0.5941], ["O", 0.8957, 0.5878, 0.9481], ["O", 0.962, 0.1286, 0.5326], ["Al", 0.0532, 0.5458, 0.5029], ["O", 0.5174, 0.5967, 0.7984], ["O", 0.9148, 0.47, 0.7723], ["O", 0.512, 0.0512, 0.599], ["O", 0.9444, 0.3165, 0.4218], ["O", 0.8514, 0.9471, 0.4999], ["O", 0.8449, 0.764, 0.4689]]}, "structure_after_r2scan": {"lattice_angstrom": [[11.81, 0.0, 0.0], [0.0, 11.81, 0.0], [0.0, 0.0, 36.0]], "sites_fractional": [["In", 0.991, 0.985, 0.4128], ["In", 0.2321, 0.1929, 0.4147], ["In", 0.0226, 0.4793, 0.4069], ["In", 0.2372, 0.7345, 0.4019], ["In", 0.4835, 0.0049, 0.413], ["In", 0.7722, 0.268, 0.4112], ["In", 0.4924, 0.5109, 0.4132], ["In", 0.7699, 0.7693, 0.4053], ["P", 0.1409, 0.3534, 0.368], ["P", 0.3778, 0.1272, 0.3673], ["P", 0.1202, 0.8783, 0.3674], ["P", 0.3759, 0.6193, 0.3656], ["P", 0.6311, 0.3879, 0.3737], ["P", 0.8683, 0.1185, 0.3685], ["P", 0.6157, 0.8756, 0.3716], ["P", 0.8847, 0.6198, 0.3715], ["In", 0.9963, 0.2458, 0.3288], ["In", 0.2517, 0.0019, 0.3269], ["In", 0.9983, 0.7488, 0.3269], ["In", 0.2468, 0.4923, 0.3273], ["In", 0.5067, 0.2592, 0.3295], ["In", 0.7444, 0.9966, 0.3285], ["In", 0.5008, 0.7504, 0.3277], ["In", 0.7525, 0.5037, 0.3284], ["P", 0.125, 0.125, 0.287], ["P", 0.375, 0.375, 0.287], ["P", 0.125, 0.625, 0.287], ["P", 0.375, 0.875, 0.287], ["P", 0.625, 0.125, 0.287], ["P", 0.875, 0.375, 0.287], ["P", 0.625, 0.625, 0.287], ["P", 0.875, 0.875, 0.287], ["In", 0.0, 0.0, 0.246], ["In", 0.25, 0.25, 0.246], ["In", 0.0, 0.5, 0.246], ["In", 0.25, 0.75, 0.246], ["In", 0.5, 0.0, 0.246], ["In", 0.75, 0.25, 0.246], ["In", 0.5, 0.5, 0.246], ["In", 0.75, 0.75, 0.246], ["P", 0.125, 0.375, 0.205], ["P", 0.375, 0.125, 0.205], ["P", 0.125, 0.875, 0.205], ["P", 0.375, 0.625, 0.205], ["P", 0.625, 0.375, 0.205], ["P", 0.875, 0.125, 0.205], ["P", 0.625, 0.875, 0.205], ["P", 0.875, 0.625, 0.205], ["In", 0.0, 0.25, 0.164], ["In", 0.25, 0.0, 0.164], ["In", 0.0, 0.75, 0.164], ["In", 0.25, 0.5, 0.164], ["In", 0.5, 0.25, 0.164], ["In", 0.75, 0.0, 0.164], ["In", 0.5, 0.75, 0.164], ["In", 0.75, 0.5, 0.164], ["P", 0.125, 0.125, 0.123], ["P", 0.375, 0.375, 0.123], ["P", 0.125, 0.625, 0.123], ["P", 0.375, 0.875, 0.123], ["P", 0.625, 0.125, 0.123], ["P", 0.875, 0.375, 0.123], ["P", 0.625, 0.625, 0.123], ["P", 0.875, 0.875, 0.123], ["In", 0.9972, 0.9994, 0.0824], ["In", 0.2556, 0.2476, 0.0806], ["In", 0.011, 0.4911, 0.0836], ["In", 0.257, 0.7431, 0.0798], ["In", 0.4943, 0.0034, 0.0806], ["In", 0.7494, 0.2491, 0.083], ["In", 0.4927, 0.506, 0.0816], ["In", 0.7488, 0.7528, 0.0828], ["P", 0.1484, 0.3917, 0.0394], ["P", 0.3714, 0.1218, 0.035], ["P", 0.1114, 0.8643, 0.0426], ["P", 0.4005, 0.6432, 0.0378], ["P", 0.6123, 0.3634, 0.0426], ["P", 0.8776, 0.1331, 0.0405], ["P", 0.6313, 0.8848, 0.0421], ["P", 0.8779, 0.6149, 0.0473], ["In", 0.0424, 0.2376, 0.0092], ["In", 0.229, 0.9858, 0.0005], ["In", 0.9998, 0.7199, 0.0028], ["In", 0.2786, 0.5239, 0.9948], ["In", 0.4821, 0.2744, 0.9936], ["In", 0.7439, 0.0205, 0.9999], ["In", 0.5889, 0.7582, 0.9872], ["In", 0.7361, 0.5019, 0.0114], ["O", 0.304, 0.6149, 0.6053], ["B", 0.6319, 0.5492, 0.5957], ["B", 0.8346, 0.469, 0.9373], ["B", 0.7363, 0.7201, 0.4902], ["Al", 0.1993, 0.1866, 0.5833], ["O", 0.5444, 0.8263, 0.5607], ["O", 0.9175, 0.2695, 0.8312], ["B", 0.2966, 0.8795, 0.5291], ["B", 0.9909, 0.8912, 0.6848], ["B", 0.7105, 0.3475, 0.4853], ["O", 0.2015, 0.8473, 0.4521], ["B", 0.3946, 0.7823, 0.8551], ["Al", 0.9885, 0.0444, 0.576], ["B", 0.069, 0.2893, 0.639], ["O", 0.3221, 0.6236, 0.9439], ["B", 0.2172, 0.5753, 0.4597], ["Al", 0.4134, 0.5187, 0.5938], ["O", 0.2389, 0.4383, 0.7664], ["B", 0.1747, 0.5204, 0.7822], ["O", 0.6513, 0.5397, 0.8599], ["O", 0.7532, 0.9989, 0.5711], ["B", 0.9903, 0.4697, 0.7581], ["Al", 0.4131, 0.7443, 0.4707], ["O", 0.8488, 0.7796, 0.5634], ["O", 0.0167, 0.9811, 0.6634], ["Al", 0.1931, 0.4953, 0.6188], ["Al", 0.166, 0.9008, 0.5792], ["B", 0.3724, 0.2952, 0.6156], ["Al", 0.2116, 0.7229, 0.9461], ["O", 0.428, 0.4686, 0.7426], ["O", 0.3994, 0.3735, 0.4313], ["O", 0.1396, 0.5893, 0.6547], ["O", 0.2532, 0.8658, 0.9563], ["B", 0.5011, 0.0538, 0.9532], ["B", 0.8647, 0.6718, 0.9332], ["O", 0.4144, 0.0244, 0.9356], ["O", 0.9732, 0.7173, 0.6108], ["B", 0.2411, 0.2286, 0.8402], ["B", 0.6237, 0.3265, 0.8342], ["O", 0.0433, 0.7908, 0.6828], ["O", 0.6568, 0.2767, 0.8671], ["B", 0.9419, 0.7905, 0.5848], ["O", 0.758, 0.4478, 0.909], ["B", 0.7552, 0.7579, 0.8088], ["O", 0.7798, 0.4165, 0.463], ["O", 0.7313, 0.7083, 0.73], ["Al", 0.5536, 0.1493, 0.6117], ["O", 0.2995, 0.2086, 0.6173], ["O", 0.3644, 0.3871, 0.9686], ["B", 0.5693, 0.6131, 0.4819], ["Al", 0.795, 0.4395, 0.5496], ["Al", 0.048, 0.1005, 0.9388], ["O", 0.39, 0.849, 0.4328], ["B", 0.8732, 0.8754, 0.4678], ["O", 0.7247, 0.9593, 0.7315], ["O", 0.2281, 0.2497, 0.5422], ["O", 0.713, 0.5433, 0.5736], ["O", 0.7019, 0.1171, 0.5041], ["O", 0.0122, 0.2241, 0.6621], ["O", 0.3112, 0.6392, 0.4648], ["O", 0.9105, 0.7602, 0.9528], ["B", 0.2943, 0.9157, 0.446], ["Al", 0.1035, 0.8072, 0.4887], ["O", 0.054, 0.382, 0.5192], ["B", 0.1152, 0.6501, 0.8782], ["O", 0.4979, 0.7328, 0.8557], ["B", 0.6418, 0.147, 0.4743], ["B", 0.3148, 0.4579, 0.7376], ["Al", 0.9343, 0.1024, 0.6589], ["O", 0.2253, 0.6224, 0.7903], ["O", 0.5286, 0.6608, 0.4467], ["B", 0.3495, 0.3483, 0.4631], ["O", 0.0711, 0.6747, 0.5034], ["B", 0.7502, 0.5076, 0.8715], ["B", 0.4988, 0.531, 0.7646], ["O", 0.2522, 0.2821, 0.4644], ["O", 0.4798, 0.7472, 0.9451], ["O", 0.2022, 0.6196, 0.8555], ["O", 0.1784, 0.8698, 0.5275], ["O", 0.6892, 0.619, 0.4843], ["O", 0.3202, 0.7569, 0.8262], ["B", 0.2498, 0.6673, 0.8238], ["B", 0.4193, 0.3228, 0.8488], ["Al", 0.1988, 0.3462, 0.5084], ["B", 0.572, 0.7712, 0.5308], ["O", 0.512, 0.6945, 0.5094], ["B", 0.6658, 0.6521, 0.754], ["O", 0.1831, 0.4908, 0.4833], ["B", 0.8636, 0.4833, 0.4781], ["O", 0.1185, 0.4879, 0.5782], ["B", 0.8618, 0.2723, 0.951], ["O", 0.2708, 0.465, 0.7028], ["Al", 0.026, 0.2877, 0.8608], ["O", 0.8971, 0.9021, 0.71], ["Al", 0.4446, 0.4122, 0.9256], ["O", 0.3972, 0.358, 0.8843], ["B", 0.4398, 0.6414, 0.9375], ["O", 0.3586, 0.8572, 0.8815], ["O", 0.1571, 0.3024, 0.8405], ["O", 0.0068, 0.6092, 0.8705], ["B", 0.9603, 0.505, 0.8696], ["O", 0.1956, 0.7858, 0.6128], ["O", 0.139, 0.1211, 0.9787], ["O", 0.4871, 0.2791, 0.6133], ["O", 0.8742, 0.5145, 0.5147], ["O", 0.8286, 0.8163, 0.7888], ["O", 0.3712, 0.3849, 0.4996], ["B", 0.1581, 0.1015, 0.8827], ["O", 0.0701, 0.1397, 0.4336], ["O", 0.5128, 0.3497, 0.8288], ["Al", 0.778, 0.8878, 0.5424], ["O", 0.7301, 0.9072, 0.959], ["O", 0.6978, 0.1527, 0.6105], ["Al", 0.081, 0.7198, 0.6432], ["O", 0.9555, 0.9954, 0.9504], ["O", 0.8874, 0.0834, 0.6109], ["O", 0.8875, 0.1532, 0.4598], ["O", 0.1803, 0.0249, 0.9107], ["O", 0.0626, 0.1659, 0.8923], ["O", 0.6601, 0.2649, 0.4623], ["O", 0.7445, 0.7528, 0.8462], ["O", 0.2258, 0.1162, 0.8537], ["Al", 0.8481, 0.0924, 0.5029], ["O", 0.1239, 0.3862, 0.6497], ["O", 0.1458, 0.6493, 0.9834], ["O", 0.01, 0.8903, 0.5783], ["O", 0.9574, 0.5144, 0.4591], ["O", 0.1386, 0.0494, 0.5842], ["O", 0.5433, 0.556, 0.615], ["O", 0.7985, 0.6841, 0.9029], ["Al", 0.0289, 0.3755, 0.5687], ["O", 0.0763, 0.2631, 0.6001], ["O", 0.5762, 0.0975, 0.9739], ["O", 0.9998, 0.4123, 0.8869], ["O", 0.1273, 0.7211, 0.9074], ["O", 0.498, 0.549, 0.9275], ["B", 0.4497, 0.464, 0.5126], ["O", 0.0251, 0.4821, 0.7221], ["O", 0.3692, 0.8529, 0.5025], ["O", 0.6823, 0.7933, 0.5162], ["O", 0.8878, 0.3776, 0.578], ["O", 0.6974, 0.3557, 0.8075], ["Al", 0.6746, 0.3032, 0.9121], ["O", 0.9675, 0.2313, 0.956], ["O", 0.446, 0.4988, 0.5477], ["O", 0.8193, 0.0853, 0.6876], ["O", 0.1554, 0.5945, 0.4274], ["O", 0.3219, 0.9157, 0.5647], ["O", 0.5761, 0.0842, 0.4523], ["B", 0.974, 0.2047, 0.4406], ["O", 0.5258, 0.5006, 0.4862], ["O", 0.3984, 0.787, 0.6193], ["B", 0.8063, 0.9956, 0.7091], ["Al", 0.7967, 0.8328, 0.7421], ["O", 0.8332, 0.9153, 0.4313], ["O", 0.8425, 0.8762, 0.8882], ["O", 0.061, 0.5059, 0.7871], ["O", 0.9942, 0.879, 0.4656], ["O", 0.7765, 0.2196, 0.9347], ["O", 0.3329, 0.4094, 0.6138], ["Al", 0.8598, 0.8987, 0.9352], ["O", 0.3481, 0.2523, 0.83], ["O", 0.305, 0.0275, 0.442], ["O", 0.7032, 0.3577, 0.5217], ["Al", 0.5693, 0.6291, 0.831], ["O", 0.5938, 0.5694, 0.7448], ["Al", 0.1306, 0.4801, 0.6906], ["O", 0.6695, 0.6861, 0.7932], ["Al", 0.8407, 0.3664, 0.8076], ["B", 0.7979, 0.7778, 0.8785], ["B", 0.3034, 0.7303, 0.6134], ["O", 0.8441, 0.3866, 0.9649], ["Al", 0.3031, 0.9358, 0.9154], ["O", 0.5586, 0.3215, 0.9416], ["Al", 0.4505, 0.8955, 0.5916], ["O", 0.8503, 0.4988, 0.8514], ["O", 0.6956, 0.629, 0.9787], ["B", 0.774, 0.0791, 0.5973], ["O", 0.8937, 0.564, 0.9446], ["O", 0.9477, 0.1109, 0.5364], ["Al", 0.0415, 0.5314, 0.5035], ["O", 0.481, 0.5616, 0.7999], ["O", 0.8881, 0.429, 0.7676], ["O", 0.4943, 0.0219, 0.6076], ["O", 0.949, 0.3055, 0.4238], ["O", 0.8346, 0.9397, 0.4998], ["O", 0.8241, 0.7561, 0.4696]]}, "definitions": "The barrier for holes is the channel's valence edge less the insulator's, and that for electrons is the insulator's conduction edge less the channel's. By our own rule, the glass's valence edge passes over one filled level for every 20 anions, which in oxides usually puts it 0.2 to 0.7 eV under the highest, and with nitrogen can put it further. Its conduction edge passes over up to as many empty levels that are spread over fewer than ten atoms.", "run_times": ["r²SCAN and HSE06 on the channel's crystal in our DFT code (8 atoms): 28 s on 16 vCPUs (AMD EPYC).", "melt, quench and vibrations of the glass with PET-MAD, 6 runs (125 atoms): 2,730 to 4,845 s each on 4 vCPUs (AMD EPYC).", "r²SCAN relaxation of the glass in our DFT code, 6 runs (125 atoms): 120 to 436 s each on 16 vCPUs (AMD EPYC, Intel Xeon).", "levels of the glass in our DFT code, once with HSE06 and twice with dielectric-dependent PBE0, 6 runs (125 atoms): 251 to 324 s each on 16 vCPUs (AMD EPYC, Intel Xeon).", "melt and quench of the insulator on the channel with PET-MAD, 10 runs (275 atoms): 1,328 to 2,486 s each on 16 vCPUs (AMD EPYC).", "r²SCAN relaxation of the stack in our DFT code, 10 runs (275 atoms): 223 to 358 s each on 16 vCPUs (AMD EPYC, Intel Xeon)."]}